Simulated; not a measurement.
{"property": "XPS core-level shifts at a defect", "host": "germanium", "formula": "Ge", "space_group": "Fd-3m", "defect": "P on a site of Ge next to a vacancy of Ge", "symbol": "P_Ge–v_Ge(-3)", "charge": -3, "series": ["Core-level shifts of P in germanium", "Core-level shifts of the host's atoms around a guest on a site of Ge next to a vacancy of Ge in germanium"], "method": "Every value is calculated by DFT, and not measured, in the plane-wave PAW program VASP 6.6.1. The cell has 216 sites, on the measured lattice (at 298 K, doi:10.1107/S0021889875010965), with one mean-value k-point, a cutoff of 410 eV, a finer grid for the density than usual and the PAW files Ge_GW and P_GW. The Ge that gets a hole has Ge_d_GW instead, whose d shell is in the valence, both with the hole and without, but not in the relaxation or the table of atoms. The start is the lowest state of this charge in an earlier search of many sites, shapes and spins, in r²SCAN and HSE06. Its relaxation is in the meta-GGA r²SCAN, as a closed shell. That state's bonds, charges and core levels are used to choose at most three atoms, within 5.5 Å of the defect. On that structure, r²SCAN, the screened hybrid HSE06 and the GGA PBEsol give each one's binding energy as the difference of two total energies (ΔSCF), without and with a whole core hole. Its electron leaves the cell, the valence electrons relax, and the atoms and the other core electrons are held. The hole has no spin, and there is no spin–orbit coupling. Such an energy holds a constant of the PAW file, so only its shift is given, from a reference in the same supercell. Our own code aligns each cell with the perfect one by its far atoms' core levels, and takes out the potential of a charged defect's images, as Kumagai and Oba's point charges (Phys. Rev. B 89, 195205) in the crystal's calculated static permittivity. Bader charges are from critic2, with the smooth valence density summed in the whole density's basins, so they can differ from all-electron ones. The warm-ups start from neutral atoms' density, which in a charged cell draws a harmless warning from VASP's mixer (BRMIX).", "definitions": "A positive shift is to a higher binding energy. It's that between two peaks of one sample, with one Fermi level, in the limit of few defects. A defect that moves the Fermi level also moves all the peaks together, which isn't counted. A charged defect's own potential is counted, with no screening by free carriers or by a nearby defect of the other sign. The initial-state part is from the Kohn–Sham core level in the ground state, and the screening part is the rest, which is negative where the electrons screen the hole better than at the reference. The final state is the one that an SCF with a closed shell reached, and there are no satellites, widths or intensities. Few atoms lie beside a dilute defect, so a shift doesn't show that its peak could be seen. A small v is a vacancy.", "lab_check": "This method missed its lab check, whose mark was a mean miss of 25%. On 36 shifts of a host's atom with one or two known bonds changed, r²SCAN's mean miss was 0.63 eV, or 56% of the measured shifts' mean size (59% in HSE06 and 52% in PBEsol). Of the 34 that were measured at 0.3 eV or more, it gave 33 the right sign and 1 almost no shift, but it gave the smaller shift of Si–H in silicon the wrong sign. All are lines of O, C, Si, Ge or As, so no metal's line was checked, and none was measured at a lone defect in a bulk crystal. They are of the same bond at a surface, at an interface or in a film, where its strain, screening and charge differ. Our shift was too large in 13 of the 14 where our defect was charged (mostly O–H), and too small in 15 of the 22 where it was neutral. On 6 shifts between two forms of a guest, mostly in heavily doped or implanted samples, r²SCAN's mean miss was 2.55 eV (89%), with every sign right. Most of that miss is from two shifts in SiO₂ between forms of opposite charge, which it made about 2.5 times too large.", "known_error": "In our tests in r²SCAN, a cell about twice as large moved 35 shifts at 16 charged defects by a mean 0.02 eV (1.5% of their mean size) and at most 0.08, and 12 shifts at 6 neutral ones by a mean 0.04 eV (6%) and at most 0.15, at a deep defect in silicon. A cutoff of 600 eV with harder PAW files for the light elements moved 20 shifts by a mean 0.01 eV (0.7%). Like atoms' core levels in the perfect cells differ by up to 0.04 eV, and mostly by under 0.01, so a shift of under 0.1 eV means little. Searching 61 defects again, with three times the random moves, found a lower state at 7 of their 183 stable charges (4%).", "notes": ["With one k-point, atoms that should be alike beside a deep defect in silicon can differ in their places and shifts, and the most shifted of them is the one given. This host's narrow gap probably gives it the same error.", "In our tests on a few gas molecules, the frozen core of this PAW file for P made P 2p shifts about 8% larger than all-electron ΔSCF's in PySCF."], "lines": [{"line": "P 2p", "atom": "P1", "which": "the defect's own P", "neighbours_in_r²SCAN": "3 Ge at 2.38 to 2.39 Å", "Bader_charge_in_r²SCAN_e": -0.52, "against": "the line of P_Ge(+1) in the same crystal", "note": "With the hole the lowest empty level lies only 0.12 eV in PBEsol above the highest filled one, at this k-point. So some charge may have fallen towards that hole, or another final state may lie close by, and this shift is less sure. With the hole in the reference the lowest empty level lies only 0.19 eV in PBEsol above the highest filled one, at this k-point. So some charge may have fallen towards that hole, or another final state may lie close by, and this shift is less sure.", "shift_eV": {"r²SCAN": -1.58, "HSE06": -1.59, "PBEsol": -1.44}, "agreement_between_methods": "The three methods agree on the sign. They span 0.15 eV, or 10% of their mean size.", "parts_in_r²SCAN_eV": {"initial_state": -1.68, "screening": 0.1}, "alignment_and_images_included_in_r²SCAN_eV": -0.61, "reference_sites_in_r²SCAN": [{"neighbours": "4 Ge at 2.42 Å", "Bader_charge_e": -0.59}]}, {"line": "Ge 2p", "atom": "Ge5", "which": "the Ge whose bonds the defect changes most, or one of several such, which is on or near a site of its own, 2.4 Å from the nearest part of the defect", "neighbours_in_r²SCAN": "1 P at 2.38 Å and 3 Ge at 2.45 to 2.48 Å", "Bader_charge_in_r²SCAN_e": 0.15, "against": "the line of Ge in the perfect crystal", "note": "With the hole the lowest empty level lies only 0.12 eV in PBEsol above the highest filled one, at this k-point. So some charge may have fallen towards that hole, or another final state may lie close by, and this shift is less sure.", "shift_eV": {"r²SCAN": -0.29, "HSE06": -0.29, "PBEsol": -0.29}, "agreement_between_methods": "The three methods agree on the sign. They span 0.00 eV, or 0% of their mean size.", "parts_in_r²SCAN_eV": {"initial_state": -0.31, "screening": 0.02}, "alignment_and_images_included_in_r²SCAN_eV": -0.45, "reference_sites_in_r²SCAN": [{"neighbours": "4 Ge at 2.45 Å", "Bader_charge_e": 0.0}]}, {"line": "Ge 2p", "atom": "Ge4", "which": "of the Ge at and around the defect, the one with the largest initial-state shift, which is on or near a site of its own, 2.0 Å from the nearest part of the defect", "neighbours_in_r²SCAN": "5 Ge at 2.50 to 3.22 Å", "Bader_charge_in_r²SCAN_e": 0.09, "against": "the line of Ge in the perfect crystal", "note": "With the hole the far atoms feel only part of the charge that they do of a hole in the perfect crystal (73% in PBEsol). So some charge may have fallen towards that hole, or another final state may lie close by, and this shift is less sure.", "shift_eV": {"r²SCAN": -1.24, "HSE06": -1.24, "PBEsol": -1.1}, "agreement_between_methods": "The three methods agree on the sign. They span 0.14 eV, or 12% of their mean size.", "parts_in_r²SCAN_eV": {"initial_state": -1.24, "screening": 0.0}, "alignment_and_images_included_in_r²SCAN_eV": -0.45, "reference_sites_in_r²SCAN": [{"neighbours": "4 Ge at 2.45 Å", "Bader_charge_e": 0.0}]}], "structure_in_r²SCAN": {"shape": "One P lies on a 4-fold site of Ge, with 3 Ge at 2.38 to 2.39 Å. A 4-fold site of Ge is empty, 2.34 Å from the P.", "largest_force_eV_per_Å": 0.03, "triplet_above_the_closed_shell_at_this_structure_and_k_point_eV": 0.43, "references": {"P_Ge(+1)": "One P lies on a 4-fold site of Ge, with 4 Ge at 2.42 Å."}, "primitive_cell_Å": ["0.0000 2.8289 -2.8289", "-2.8285 -2.8288 0.0000", "0.0000 2.8289 2.8289"], "supercell_matrix": [[3, 6, 3], [3, 0, 3], [3, 0, -3]], "nearest_image_Å": 17}, "run_times": ["r²SCAN relaxation in VASP, with core levels and a triplet's single point, 2 runs (215 to 216 atoms): 1,242 to 1,286 s each on 16 vCPUs (AMD EPYC).", "r²SCAN relaxation of the perfect cell in VASP, with core levels (216 atoms): 403 s on 16 vCPUs (AMD EPYC).", "r²SCAN single point in VASP, and its Bader charges in critic2, 3 runs (215 to 216 atoms): 735 to 1,223 s each on 16 vCPUs (AMD EPYC).", "r²SCAN single points without a core hole and with each, in VASP, from a semilocal warm-up, 5 runs (215 to 216 atoms): 683 to 1,184 s each on 16 vCPUs (AMD EPYC).", "HSE06 single point without a core hole, in VASP, from a semilocal warm-up, 6 runs (215 to 216 atoms): 1,335 to 3,027 s each on 16 vCPUs (AMD EPYC, Intel Xeon).", "HSE06 single point with a core hole, in VASP, from a semilocal warm-up, 5 runs (215 to 216 atoms): 1,588 to 2,721 s each on 16 vCPUs (AMD EPYC, Intel Xeon).", "PBEsol single points without a core hole and with each, in VASP, from a semilocal warm-up, 5 runs (215 to 216 atoms): 341 to 632 s each on 16 vCPUs (AMD EPYC).", "PBEsol single point without a core hole, in VASP, from a semilocal warm-up (216 atoms): 180 s on 16 vCPUs (AMD EPYC)."]}